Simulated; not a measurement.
{"formula": "CuGaTe2", "space_group": "I-42d", "property": "the elastic constants, and the bulk, shear and Young's moduli", "method": {"name": "small strains, starting from the crystal as relaxed in rev-vdW-DF2", "program": "VASP 6.6.1", "run_in": "rev-vdW-DF2", "as_run": ["VASP strained the relaxed crystal, in rev-vdW-DF2."], "in_general": "The cell is strained slightly along each independent direction, its atoms are relaxed, and the elastic constants are read from the stresses, in the ground state's own method and magnetic order. The moduli are Hill's means for a dense polycrystal at 0 K. They say how a perfect crystal gives at first, and nothing of when it yields or breaks. Our DFT code, VASP or ABINIT gives the forces and stresses, and our own scripts fit the constants to them. Outside our DFT code they also relax the atoms, and they correct VASP's stress for its cutoff."}, "notes": ["VASP strained the relaxed crystal, in rev-vdW-DF2."], "structure": {"cell": {"a": 6.058, "c": 12.096}, "sites": [["Cu", "4a", 0, 0, 0], ["Ga", "4b", 0, 0, 0.5], ["Te", "8d", 0.2363, 0.25, 0.125]], "relaxed_in": "rev-vdW-DF2", "starting_structure": "a calculated one from the Materials Project"}, "values": {"bulk_modulus_in_GPa": 50, "shear_modulus_in_GPa": 24, "Young's_modulus_in_GPa": 62}, "notes_on_the_results": {"notes": ["Elastic constants in GPa (atoms relaxed under strains of about 1%, x along a and y in the plane of a and b): C₁₁ = 70.8, C₁₂ = 40.3, C₁₃ = 39.7, C₃₃ = 69.8, C₄₄ = 32.4, C₆₆ = 32.8.", "A polycrystal, by Hill's mean: bulk modulus 50.1 GPa, shear modulus 24.0 GPa, Young's modulus 62.1 GPa, Poisson's ratio 0.29."]}, "run_times": {"this_calculation": ["The learned potential PET-OMat, finite-difference Hessian to precondition DFT's relaxation, 4 runs (8 atoms): 9 to 10 s each on 4 vCPUs (Intel Xeon), summing to 37 s.", "VASP, rev-vdW-DF2 relaxation in a fixed cell for the elastic constants, 4 runs (8 atoms, 11×11×11 k-mesh): from 8.8 min to 28 min (both of those: 3 steps) on 16 vCPUs (AMD EPYC), summing to 61 min.", "Together these used 16 vCPU-hours."]}}